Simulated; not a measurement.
{"formula": "Li3Mn2PaSe6", "space_group": "C2/m", "property": "magnetic ordering temperature, exchange couplings and magnons", "method": {"name": "r²SCAN fit to collinear orders' energies, with a classical Monte Carlo", "program": "The DFT code and UppASD 6.0.2", "known_error": "On insulators in our tests, it came within a quarter of the measured ordering temperature for 8 of 17, and was mostly too high."}, "notes": ["These values belong to the calculated collinear order, which may well not be the real one, and another order would have others.", "The couplings are from the energies of collinear orders, with the relaxed crystal held. 19 runs were made, in cells of up to 24 atoms. The k-meshes have 18 to 32 points.", "The Curie–Weiss temperature is much rougher than an ordering temperature, and can have the wrong sign where couplings compete.", "A coupling's neighbours are the number of such pairs that an atom of its first site has, on average.", "With the same couplings, quantum spins S would have mean-field and Curie–Weiss temperatures (S + 1)/S times as large as these classical ones.", "For Cr, Mn, Fe and Ni, r²SCAN's couplings are about 1.2 to 2.2 times too strong (judging by Alaei et al., arXiv:2504.15764). Classical spins order too low, which partly hides that in the temperature.", "The values leave out spin–orbit coupling.", "The remaining notes are on the crystal's structure and ground state.", "Few compounds of Pa have been made, so a missing competing phase is likelier than usual.", "With spin–orbit coupling a gap in r²SCAN is usually too narrow, so it needn't be nearer the real one than the gap without.", "r²SCAN can choose the wrong magnetic order, or give one to a crystal that really has none."], "caution": "Some of these results are doubtful; see the notes after them.", "structure": {"cell": {"a": 6.737, "b": 11.667, "c": 6.833, "beta": 109.15}, "sites": [["Li", "2a", 0, 0, 0], ["Li", "4g", 0, 0.3349, 0], ["Mn", "4h", 0, 0.167, 0.5], ["Pa", "2d", 0, 0.5, 0.5], ["Se", "4i", 0.2423, 0, 0.7441], ["Se", "8j", 0.2493, 0.1694, 0.2548]], "relaxed_in": "r²SCAN", "starting_structure": "a calculated one from the Alexandria database"}, "values": {"neel_temperature_K": null, "mean_field_temperature_K": null, "curie_weiss_temperature_K": -93, "model_keeps_the_order": null, "magnon_bandwidth_meV": null, "mean_spins_with_what_they_induce_μB": {"Mn": 5.0}, "chief_couplings": [{"pair": "Mn–Mn", "distance_Å": 3.89, "neighbours": 2, "spins": "opposed", "J_meV": -2.8}, {"pair": "Mn–Mn", "distance_Å": 3.89, "neighbours": 1, "spins": "opposed", "J_meV": -2.6}, {"pair": "Mn–Mn", "distance_Å": 6.74, "neighbours": 2, "spins": "parallel", "J_meV": -0.45}, {"pair": "Mn–Mn", "distance_Å": 6.74, "neighbours": 4, "spins": "parallel", "J_meV": -0.37}, {"pair": "Mn–Mn", "distance_Å": 7.77, "neighbours": 1, "spins": "opposed", "J_meV": -12.0}, {"pair": "Mn–Mn", "distance_Å": 7.87, "neighbours": 2, "spins": "opposed", "J_meV": -0.42}, {"pair": "Mn–Mn", "distance_Å": 7.87, "neighbours": 2, "spins": "parallel", "J_meV": -0.34}]}, "ground_state": {"method": "r²SCAN", "program": "dft", "energy_above_hull_meV_per_atom": 0, "magnetic_order": "antiferromagnetic"}, "notes_on_the_results": {"notes": ["They are fitted to E = −Σ J e·e over pairs of unit vectors, so a positive J favours parallel spins. There are 9 couplings, out to 7.9 Å, which take in those of longer bonds. Of the couplings, 2 are too small to tell from none, and taken as none. The fit has no separate term for one bond within that reach, at 7.78 Å, so its coupling is either missing or taken in by others. The fit misses the energies by 0.24 meV per spin, where those energies span 21 meV per spin. So large a misfit could hide weak couplings that matter, so the results are rough.", "All of one atom's couplings add up to: Mn +18.0 meV. In such a sum each counts as positive where it favours this order. In the model, parallel spins lie 21 meV per spin above this order, with the structure held.", "Cooled in UppASD, the model ends in a spiral or canted state, 0.31 meV per spin below this order. That gain is 3.3% of the cooled state's energy. In that state the Mn–Mn pairs at 3.89 Å that are opposed in this order have a mean cosine of −0.81, and the Mn–Mn pairs at 6.74 Å that are parallel in this order have a mean cosine of +0.47. The gain is under twice what the fit misses its own energies by, so it doesn't show which state is really lower.", "In a classical Monte Carlo (UppASD) the cooled state orders at 26 K, against 71 K in mean field. Since that state isn't the collinear order that was calculated, neither of its temperatures is given as a value.", "The remaining notes are on the crystal's structure and ground state.", "Without a U, the gap in r²SCAN of a compound with moments on an open d shell can be several times too narrow."]}, "run_times": {"this_property": ["r²SCAN single point, 5 runs (spin-polarised): from 12 s (12 atoms, 32 k-points) to 55 s (24 atoms, 18 k-points) on 4 vCPUs, summing to 2.6 min.", "r²SCAN single point, 14 runs (24 atoms, spin-polarised): from 7 s (18 k-points) to 37 s (24 k-points) on 16 vCPUs, summing to 3.6 min.", "UppASD, classical Heisenberg Monte Carlo temperature scan with the model's ground state (2 spins and 14 couplings per cell, supercells of some thousands of spins): 21 s on 16 vCPUs (Intel Xeon).", "Together these used 73 vCPU-minutes."]}}